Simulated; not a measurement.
{"reaction": "MgI2 + NH3 → MgI(NH2) + HI", "what": "Exchange of I in magnesium diiodide with NH3, in the gas", "ligands": {"NH2": "amido"}, "about": "Each species is calculated as one uncharged molecule in vacuum, in its lowest form found, whatever its form in a real solid, liquid or vapour. Molecules are chosen to fill series, and some have never been made.", "series": ["Exchange of I in MI2 with NH3, in the gas", "Exchange of X in MgX2 with NH3, in the gas"], "method": {"program": "The DFT code, in Gaussian basis sets, with all electrons and scalar relativity (X2C).", "structures": "Shapes, conformers and spins were searched with the learned potential OrbMol-v2. The lowest few of each spin were then relaxed in PBE0-D3(BJ), which also gave the harmonic vibrations. That used x2c-TZVPPall on C and H, and the energies' basis on other atoms.", "energies": "Single points on those structures, each with a search for lower electronic states, in x2c-TZVPPall (quadruple zeta from K on) with added diffuse functions, and with no counterpoise correction. Open shells are unrestricted, and so is a singlet where that lowers it. Each species has the spin that is lowest in ωB97M-V, which is the main method. ωB97M(2) is a double hybrid.", "CCSD(T)": "On restricted Hartree–Fock orbitals, in x2c-TZVPPall, plus MP2's change on going to x2c-QZVPPall with added diffuse functions. Hf to Hg instead have cc-pwCVTZ-PP and cc-pwCVQZ-PP, with core potentials. The valence is correlated, with any shells just under it, and the rest is frozen. It isn't extrapolated to a complete basis.", "thermal_terms": "An ideal gas at 1 bar, of rigid rotors with PBE0-D3(BJ)'s unscaled harmonic vibrations. The entropy of modes under about 100 cm⁻¹ is damped by Grimme's formula. Only one conformer counts, so entropies and free energies of floppy molecules are rough. All the methods share these terms, and the spin–orbit shift.", "charges_and_bond_orders": "Intrinsic charges and spin populations come from the DFT code's own form of intrinsic atomic orbitals, and bond orders are Wiberg–Mayer indices in similar orbitals.", "spin_orbit_coupling": "Its shift is that of self-consistent two-component PBE0, in a triple-zeta basis with spin–orbit core potentials on heavy atoms. A light degenerate radical has its first-order lowering instead, and a free F, Cl or Br atom has its hydride's shift plus that lowering (an atom's from the DFT code's built-in PBE atom)."}, "check_against_measurements": "This reaction counts as unchecked, as the check had too few cases like it. On 30 measured exchange enthalpies (nearly all the mean, per ligand, of replacing all of a centre's halides, methyls or hydrides with HF or water), ωB97M-V is off by a mean of 5 kJ/mol (11%), and passes the marks that were set beforehand.", "check_of_the_search": "Of 139 random reactions that were searched again, with 2.5 times the effort and other random starts, 0 of 263 species and 2 of 32 saddles came out over 4 kJ/mol lower. The largest fall in a barrier was 41 kJ/mol (13%). The reaction enthalpies moved by a mean of 0.1 kJ/mol (0.04%). That leaves out 1 whose repeat hadn't ended.", "products_less_reactants": {"enthalpy_at_298_K_kJ_per_mol": {"ωB97M-V": 133.7, "PBE0-D3(BJ)": 142.0, "r²SCAN-D4": 137.8, "ωB97M(2)": 137.9, "CCSD(T)": 130.8}, "agreement": "The 5 values agree on its sign. They span 11 kJ/mol, or 8% of ωB97M-V's.", "its_parts_kJ_per_mol": {"ωB97M-V electronic energy": 149.7, "spin–orbit shift": -0.1, "PBE0-D3(BJ) zero-point energy": -16.3, "heating to 298 K": 0.4}, "PBE0-D3(BJ)_entropy_at_298_K_J_per_mol_K": 16, "ωB97M-V_Gibbs_energy_at_1_bar_kJ_per_mol": {"298 K": 129, "500 K": 124, "700 K": 119}, "D3(BJ)_dispersion's_part_of_PBE0's_value_kJ_per_mol": 1.2}, "barrier": {"path": "One step, in the reactant's spin, in which one molecule of the co-reactant binds to the centre, and passes a hydrogen to the leaving ligand's donor atom. No other mechanism was searched, and one may be faster. Any complex of the two reactants isn't calculated here. Where a Lewis acid meets a base such as NH3 or H2O, the barrier from their complex can be higher by 100 kJ/mol or more.", "no_result": "The learned potential OrbMol-v2 found a saddle point, but neither PBE0-D3(BJ) nor ωB97M-V gave one from it that joins these reactants and products. That doesn't show that there is none."}, "species": [{"species": "MgI2", "name": "magnesium diiodide", "formula": "I2Mg", "spin": "singlet", "starts_relaxed": {"by the learned potential": 8, "by DFT, until clearly higher": 3}, "in_PBE0-D3(BJ)": {"bonds_to_the_centre": [{"ligand": "I", "count": 2, "distances_Å": {"Mg–I": 2.528}, "bond_order": 0.49, "relaxed_force_constant_N_per_m": 143, "ligand's_intrinsic_charge_e": -0.71}], "angles_degrees": {"I–Mg–I": [180]}, "centre's_charge_e": {"intrinsic": 1.43, "Bader": 1.6}, "dipole_moment_D": 0.0, "highest_filled_level_eV": -7.78, "orbital_gap_eV": 5.86, "zero_point_energy_kJ_per_mol": 4.6, "entropy_at_298_K_J_per_mol_K": 306, "strongest_harmonic_infrared_bands_[cm⁻¹,km/mol]": [[462, 135]], "atoms_Å": "Mg 0.000 0.000 0.000; I 2.365 -0.214 0.868; I -2.365 0.214 -0.868"}}, {"species": "NH3", "name": "ammonia", "formula": "H3N", "smiles": "N", "spin": "singlet"}, {"species": "MgI(NH2)", "name": "amidoiodomagnesium", "formula": "H2IMgN", "spin": "singlet", "starts_relaxed": {"by the learned potential": 24, "by DFT, until clearly higher": 3}, "in_PBE0-D3(BJ)": {"bonds_to_the_centre": [{"ligand": "I", "count": 1, "distances_Å": {"Mg–I": 2.542}, "bond_order": 0.49, "relaxed_force_constant_N_per_m": 138, "ligand's_intrinsic_charge_e": -0.73}, {"ligand": "NH2", "count": 1, "distances_Å": {"Mg–N": 1.875}, "bond_order": 0.43, "relaxed_force_constant_N_per_m": 286, "ligand's_intrinsic_charge_e": -0.81}], "angles_degrees": {"I–Mg–N": [180]}, "centre's_charge_e": {"intrinsic": 1.53, "Bader": 1.66}, "dipole_moment_D": 1.87, "highest_filled_level_eV": -6.68, "orbital_gap_eV": 5.28, "zero_point_energy_kJ_per_mol": 64.9, "entropy_at_298_K_J_per_mol_K": 308, "strongest_harmonic_infrared_bands_[cm⁻¹,km/mol]": [[106, 25], [116, 35], [270, 110], [531, 59], [737, 150]], "atoms_Å": "Mg 0.000 0.000 0.000; I -0.801 0.564 -2.345; N 0.591 -0.416 1.730; H 0.227 -1.141 2.329; H 1.332 0.044 2.236"}}, {"species": "HI", "name": "hydrogen iodide", "formula": "HI", "smiles": "I", "spin": "singlet"}], "run_times": ["search over shapes, conformers and spins, with the learned potential OrbMol-v2, 4 runs (2 to 5 atoms): 9 to 35 s each on 4 vCPUs (AMD EPYC).", "PBE0-D3(BJ) relaxations and vibrations, in the DFT code, 4 runs (2 to 5 atoms): 7 to 166 s each on 4 vCPUs (AMD EPYC).", "single points in four functionals, with PBE0's charges and bond orders, in the DFT code, 4 runs (2 to 5 atoms): 8 to 46 s each on 4 vCPUs (AMD EPYC).", "PBE0 single points without and with spin–orbit coupling, in the DFT code, 4 runs (2 to 5 atoms): 3 to 8 s each on 4 vCPUs (AMD EPYC).", "CCSD(T) in a triple-zeta basis, and MP2 in a quadruple-zeta one, in the DFT code, 2 runs (3 to 5 atoms): 9 to 16 s each on 8 vCPUs (AMD EPYC).", "CCSD(T) in a triple-zeta basis, and MP2 in a quadruple-zeta one, in the DFT code, 2 runs (2 to 4 atoms): 3 s each on 4 vCPUs (AMD EPYC).", "search for the saddle point, with the learned potential OrbMol-v2 (7 atoms): 76 s on 4 vCPUs (AMD EPYC).", "PBE0-D3(BJ) saddle search and vibrations, in the DFT code (7 atoms): 350 s on 4 vCPUs (AMD EPYC).", "ωB97M-V saddle search, relaxations and vibrations, in the DFT code (7 atoms): 496 s on 8 vCPUs (AMD EPYC)."]}